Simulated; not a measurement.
{"series": "Core levels after a step on hydroxylated wurtzite ZnO(0001), with 5.6 bridging OH per nm²: GaL₃ binds at O–H and loses L as HL", "what_changes": "the ligand L", "about": "These values are gathered from the members' own records, and the series may have further members that aren't given here. A pair of members is compared in the methods that have both. The methods disagree on it if two put it in opposite orders, each by more than any stated margin, and it's otherwise too close to tell if one is within that margin. Signs are counted likewise. A percentage is null where the mean size is within the margin. Agreement between methods doesn't show that they're right.", "quantities": [{"quantity": "Ga 2p3/2 binding energy from the clean face's vacuum level, in eV", "methods_and_checks": ["Plane-wave PAW DFT in VASP 6.6.1, as the difference of total energies with and without a core hole, corrected on a surface for the hole's periodic images. Each functional takes the same structure, which r²SCAN+rVV10 in our DFT code relaxed, mostly from a learned potential's proposal. Each element's binding energies are tied to one measured line, so the functionals' agreement on their size shows little, and it's their changes between members that test them. The runs have a frozen core, and on our test molecules r²SCAN's 2p shifts of Al, Si, P and S were on average 6 to 7% larger than all-electron PySCF's, by up to 0.6 eV, and some metals' were off by as large a share or more. A small shift whose initial- and final-state parts nearly cancel can be off by a larger one. A member with unlike atoms of an element gives the sort that its note names. Unless the quantity names an element, that atom can be of another element from one member to the next, as the one that binds comes first. Outside metals each face has its own zero, its vacuum level, so a change of binding energy between faces includes that of their potentials, and spectra wouldn't show it as it stands. Members can differ in their site and coverage, and their own records have the known errors."], "members": [{"member": "Cl (monomer)", "note": "2p3/2 of Ga in Cl2Ga, bonded to 2 Cl, and to 2 O of the surface; its own record has a doubt; its sort is unchecked against measurements", "r²SCAN": 1121.13, "HSE06": 1121.24, "PBEsol": 1120.93}, {"member": "Et", "note": "2p3/2 of Ga in C4H10Ga, bonded to 2 C, and to 2 O of the surface; its own record has a doubt; its sort is unchecked against measurements", "r²SCAN": 1119.6, "HSE06": 1119.62, "PBEsol": 1119.5}, {"member": "NMe₂ (monomer)", "note": "2p3/2 of Ga in C4H12GaN2, bonded to 2 N, and to 2 O of the surface; its own record has a doubt; its sort is unchecked against measurements", "r²SCAN": 1119.63, "HSE06": 1119.64, "PBEsol": 1119.58}], "agreement": {"margin": 0.1, "all methods": {"on_each_member's_sign": {"agree": 3, "disagree": 0}, "on_each_pair's_order": {"agree": 2, "disagree": 0, "too_close_to_tell": 1}}, "HSE06 against r²SCAN": {"on_each_member's_sign": {"agree": 3, "disagree": 0}, "on_each_pair's_order": {"agree": 2, "disagree": 0, "too_close_to_tell": 1}, "mean_difference": 0.0467, "mean_absolute_difference_as_percent_of_the_mean_size": 0.0, "mean_absolute_difference_in_changes_between_members_as_percent_of_their_mean_size": 6.5}, "PBEsol against r²SCAN": {"on_each_member's_sign": {"agree": 3, "disagree": 0}, "on_each_pair's_order": {"agree": 2, "disagree": 0, "too_close_to_tell": 1}, "mean_difference": -0.117, "mean_absolute_difference_as_percent_of_the_mean_size": 0.0, "mean_absolute_difference_in_changes_between_members_as_percent_of_their_mean_size": 9.8}}}, {"quantity": "shift from the substrate's own line, of a surface atom that the species has changed, in eV", "methods_and_checks": ["Plane-wave PAW DFT in VASP 6.6.1, as the difference of total energies with and without a core hole, corrected on a surface for the hole's periodic images. Each functional takes the same structure, which r²SCAN+rVV10 in our DFT code relaxed, mostly from a learned potential's proposal. Each element's binding energies are tied to one measured line, so the functionals' agreement on their size shows little, and it's their changes between members that test them. The runs have a frozen core, and on our test molecules r²SCAN's 2p shifts of Al, Si, P and S were on average 6 to 7% larger than all-electron PySCF's, by up to 0.6 eV, and some metals' were off by as large a share or more. A small shift whose initial- and final-state parts nearly cancel can be off by a larger one. A member with unlike atoms of an element gives the sort that its note names. Unless the quantity names an element, that atom can be of another element from one member to the next, as the one that binds comes first. Outside metals each face has its own zero, its vacuum level, so a change of binding energy between faces includes that of their potentials, and spectra wouldn't show it as it stands. Members can differ in their site and coverage, and their own records have the known errors."], "members": [{"member": "Cl (monomer)", "note": "1s of surface O bonded to 2 Zn, and to Ga of the species; its own record has a doubt; its sort is unchecked against measurements. Its polar slab has a field that, by a PBEsol test of one ending, lowers the top's lines against the substrate's own by roughly 0.2 eV, which can be most of a shift.", "r²SCAN": -0.46, "HSE06": -0.4, "PBEsol": -0.52}, {"member": "Et", "note": "1s of surface O bonded to 3 Zn, and to Ga of the species; its own record has a doubt; its sort is unchecked against measurements. Its polar slab has a field that, by a PBEsol test of one ending, lowers the top's lines against the substrate's own by roughly 0.2 eV, which can be most of a shift.", "r²SCAN": -0.73, "HSE06": -0.71, "PBEsol": -0.74}, {"member": "NMe₂ (monomer)", "note": "1s of surface O bonded to Zn, and to Ga of the species; its own record has a doubt; its sort is unchecked against measurements. Its polar slab has a field that, by a PBEsol test of one ending, lowers the top's lines against the substrate's own by roughly 0.2 eV, which can be most of a shift.", "r²SCAN": -1.29, "HSE06": -1.28, "PBEsol": -1.26}], "agreement": {"margin": 0.1, "all methods": {"on_each_member's_sign": {"agree": 3, "disagree": 0}, "on_each_pair's_order": {"agree": 3, "disagree": 0}}, "HSE06 against r²SCAN": {"on_each_member's_sign": {"agree": 3, "disagree": 0}, "on_each_pair's_order": {"agree": 3, "disagree": 0}, "mean_difference": 0.03, "mean_absolute_difference_as_percent_of_the_mean_size": 3.6, "mean_absolute_difference_in_changes_between_members_as_percent_of_their_mean_size": 6.0}, "PBEsol against r²SCAN": {"on_each_member's_sign": {"agree": 3, "disagree": 0}, "on_each_pair's_order": {"agree": 3, "disagree": 0}, "mean_difference": -0.0133, "mean_absolute_difference_as_percent_of_the_mean_size": 4.0, "mean_absolute_difference_in_changes_between_members_as_percent_of_their_mean_size": 10.8}}}, {"quantity": "C 1s binding energy from the clean face's vacuum level, in eV", "methods_and_checks": ["Plane-wave PAW DFT in VASP 6.6.1, as the difference of total energies with and without a core hole, corrected on a surface for the hole's periodic images. Each functional takes the same structure, which r²SCAN+rVV10 in our DFT code relaxed, mostly from a learned potential's proposal. Each element's binding energies are tied to one measured line, so the functionals' agreement on their size shows little, and it's their changes between members that test them. The runs have a frozen core, and on our test molecules r²SCAN's 2p shifts of Al, Si, P and S were on average 6 to 7% larger than all-electron PySCF's, by up to 0.6 eV, and some metals' were off by as large a share or more. A small shift whose initial- and final-state parts nearly cancel can be off by a larger one. A member with unlike atoms of an element gives the sort that its note names. Unless the quantity names an element, that atom can be of another element from one member to the next, as the one that binds comes first. Outside metals each face has its own zero, its vacuum level, so a change of binding energy between faces includes that of their potentials, and spectra wouldn't show it as it stands. Members can differ in their site and coverage, and their own records have the known errors."], "members": [{"member": "Et", "note": "1s of C in C4H10Ga, bonded to 2 H, C and Ga; its own record has a doubt; its sort is unchecked against measurements", "r²SCAN": 287.06, "HSE06": 287.1, "PBEsol": 287.16}, {"member": "NMe₂ (monomer)", "note": "1s of C in C4H12GaN2, bonded to 3 H and N; the mean of 2 at 288.48 and 2 at 288.78 in r²SCAN; its own record has a doubt; its sort is unchecked against measurements", "r²SCAN": 288.63, "HSE06": 288.64, "PBEsol": 288.66}], "agreement": {"margin": 0.1, "all methods": {"on_each_member's_sign": {"agree": 2, "disagree": 0}, "on_each_pair's_order": {"agree": 1, "disagree": 0}}, "HSE06 against r²SCAN": {"on_each_member's_sign": {"agree": 2, "disagree": 0}, "on_each_pair's_order": {"agree": 1, "disagree": 0}, "mean_difference": 0.025, "mean_absolute_difference_as_percent_of_the_mean_size": 0.0, "mean_absolute_difference_in_changes_between_members_as_percent_of_their_mean_size": 1.9}, "PBEsol against r²SCAN": {"on_each_member's_sign": {"agree": 2, "disagree": 0}, "on_each_pair's_order": {"agree": 1, "disagree": 0}, "mean_difference": 0.065, "mean_absolute_difference_as_percent_of_the_mean_size": 0.0, "mean_absolute_difference_in_changes_between_members_as_percent_of_their_mean_size": 4.5}}}]}